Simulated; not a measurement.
{"formula": "TlSmSiSe4", "space_group": "P2_1/m", "property": "effective masses", "method": {"name": "r²SCAN+rVV10 without spin–orbit coupling or phonons, as the bare bands' conductivity masses, averaged over each edge's carriers at 300 K", "program": "Our DFT code and BoltzTraP2 26.3.1", "known_error": "We have no test with 4f electrons in the core, and in our tests against HSE06 with spin–orbit coupling, r²SCAN's mean masses were 8% off for the electrons of 12 semiconductors and 13% off for the holes of nine, which were mostly too light."}, "notes": ["A carrier's mass is the harmonic mean over directions.", "The distance to the next band is the least at one k-point, among the states within 0.1 eV of the edge.", "Spin–orbit coupling on its heavy atoms can change the masses markedly.", "Real 4f levels, which are left out, can lie within the gap, and then take the place of a band edge.", "Coordinates of k are in the reciprocal axes of the conventional cell.", "The remaining notes are on the crystal's structure and ground state.", "Sm is calculated as trivalent, with its 4f electrons held in the core, so their moment and levels are left out. Its PAW file is pslibrary's, regenerated with an added f projector that was set by agreement with VASP.", "Sm's empty 4f level may really lie below the conduction band, and narrow the gap.", "The gap in r²SCAN+rVV10 is usually too narrow, unless a real 4f level lies inside it.", "The ground state's values with spin–orbit coupling are our DFT code's without it, plus the changes that VASP finds in r²SCAN, since our DFT code can't add it with our PAW files that hold 4f electrons in the core."], "values": {"electron_mass_mₑ": 0.7, "electron_masses_by_direction_mₑ": {"along b": 0.52, "at 2° from a": 0.6, "at 2° from the normal to the ab plane": 1.4}, "electron_density_of_states_mass_mₑ": 0.95, "effective_density_of_conduction_states_at_300_K_per_cm3": 2.3e+19, "conduction_bottom_at": "zone-boundary point k = (0.5, 0, −0.5)", "distance_to_the_next_conduction_band_eV": 0.36, "hole_mass_mₑ": 0.93, "hole_masses_by_direction_mₑ": {"along b": 0.43, "at 17° from the normal to the ab plane": 2.0, "at 17° from a": 2.5}, "hole_density_of_states_mass_mₑ": 1.2, "effective_density_of_valence_states_at_300_K_per_cm3": 3.3e+19, "valence_top_at": "Γ", "distance_to_the_next_valence_band_eV": 0.19}, "structure": {"cell": {"a": 6.679, "b": 6.834, "c": 8.819, "beta": 108.11}, "sites": [["Tl", "2e", 0.2514, 0.25, 0.0641], ["Sm", "2e", 0.2342, 0.25, 0.5554], ["Si", "2e", 0.7839, 0.25, 0.6843], ["Se", "2e", 0.5908, 0.25, 0.8517], ["Se", "2e", 0.5868, 0.25, 0.423], ["Se", "4f", 0.0098, 0.5073, 0.725]], "relaxed_in": "r²SCAN+rVV10", "starting_structure": "a calculated one from the Alexandria database"}, "ground_state": {"method": "r²SCAN+rVV10", "program": "our DFT code", "energy_above_hull_meV_per_atom": 0, "magnetic_order_without_4f_moments": "none"}, "run_times": {"this_property": ["Our DFT code, r²SCAN+rVV10 single point with band energies, 5 runs (14 atoms, 24 k-points): from 10 s (bands at 255 k-points) to 39 s (bands at 320 k-points) on 16 vCPUs, summing to 1.7 min.", "Our DFT code, r²SCAN+rVV10 single point with band energies (14 atoms, 24 k-points, bands at 12 k-points): 29 s on 4 vCPUs (Intel Xeon).", "BoltzTraP2, band interpolation and Boltzmann transport (14 atoms, 6 bands, 543 irreducible k-points): 27 s on 4 vCPUs (Intel Xeon).", "Together these used 31 vCPU-minutes."]}}